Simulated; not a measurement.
{"formula": "K2SmMoO4(PO4)", "space_group": "Ibca", "property": "lattice thermal conductivity", "of": {"temperature_K": 300}, "method": {"name": "the phonons' Boltzmann equation with three-phonon, four-phonon and isotope scattering, and wave-like tunnelling between branches, on forces from r²SCAN", "program": "Our DFT code, and phono3py 4.13, with our own scripts for the force constants, the four-phonon rates and the isotopes' scattering", "known_error": "In our test of r²SCAN near 300 K on 7 crystals with such strongly damped phonons, it was typically a factor of 1.4 from the measured value, and mostly too low. Our first tests had four-phonon rates from the quartic constants alone. With this record's method, on r²SCAN's or r²SCAN+rVV10's forces from our DFT code, 68 crystals' conductivities near 300 K lay a median of 12% above their measured values, and missed them by a factor of 1.3 on average. Most of those have no molecular ion."}, "notes": ["The conductivity is a mean over directions, for the perfect lattice as it is at 0 K, whether or not that survives to this temperature.", "The force constants were fitted to the forces in 36 randomly displaced supercells, with Born charges found by perturbation theory in our DFT code with r²SCAN.", "The strongest bonds set the cubic forces' share, which says little of a loosely held atom.", "The carriers' medians are weighted by the heat that each mode carries, and that of the free path needn't be the product of the other two. These medians follow whichever modes still carry the heat, so more scattering can raise them.", "Branches are counted from the lowest at each wavevector.", "The phonons' mesh has 90 wavevectors, and a listed mode's share of the heat is that of all its equivalent wavevectors together. The modes nearest Γ also stand for the longer waves that the mesh misses, so their shares, and those of the lowest frequencies, depend on the mesh. The four-phonon rates are sampled at random, so the lifetime and share of a mode that is scattered mostly that way can be far off.", "Tunnelling between branches is in the conductivity, and is left out of the shares of the heat and of the medians.", "The 4f levels of Sm, which scatter phonons and hold heat in a real crystal, are left out.", "An element's sites are numbered in the order in which the structure lists them.", "Wavevectors q are in the reciprocal axes of the conventional cell.", "Our tests of these vibrations against measurement had no crystal with a partly filled 4f shell in the core.", "The remaining notes are on the crystal's structure and ground state.", "Sm is calculated as trivalent, with its 4f electrons held in the core, so their moment and levels are left out. Its PAW file is pslibrary's, regenerated with an added f projector that was set by agreement with VASP.", "Sm's empty 4f level may really lie below the conduction band, and narrow the gap.", "The gap in r²SCAN is usually too narrow, unless a real 4f level lies inside it."], "caution": "Some of these results are doubtful; see the notes after them.", "values": {"conductivity_W_per_m_K": 0.73, "conductivity_by_axis_W_per_m_K": {"a": 0.73, "b": 0.7, "c": 0.75}, "isotopically_pure_conductivity_W_per_m_K": 0.73, "conductivity_in_100_nm_grains_W_per_m_K": 0.7, "conductivity_by_axis_within_one_100_nm_grain_W_per_m_K": {"a": 0.72, "b": 0.69, "c": 0.71}, "frequency_below_which_heat_is_carried_in_100_nm_grains_cm-1": {"50%": 125, "90%": 886}, "percent_of_heat_by_the_lowest_three_branches_in_100_nm_grains": 30, "lattice_thermal_diffusivity_mm2_per_s": 0.39, "isochoric_heat_capacity_MJ_per_m3_K": 1.87, "heat_carriers": {"median_free_path_nm": 1.9, "median_speed_km_per_s": 1.5, "median_lifetime_ps": 1.3, "percent_of_heat_capacity_that_carries_half_the_heat": 3.1}, "frequency_below_which_heat_is_carried_cm-1": {"50%": 118, "90%": 885}, "percent_of_heat_by_frequency_cm-1": {"0 to 200": 65, "200 to 400": 10, "400 to 600": 5, "600 to 800": 4, "800 to 1000": 11, "1000 to 1200": 5}, "percent_of_heat_by_branch": {"1": 14, "2": 12, "3": 7, "4": 3, "5": 1, "6": 1, "7 to 156": 61}, "modes_that_carry_the_most_heat": [{"branch": 3, "at": "q = (0, 0, 1/3)", "equivalent_wavevectors": 2, "frequency_cm-1": 27, "speed_km_per_s": 4.6, "lifetime_ps": 7.3, "percent_of_heat": 4.8}, {"branch": 1, "at": "q = (1/5, 0, 1/3)", "equivalent_wavevectors": 4, "frequency_cm-1": 26, "speed_km_per_s": 2.6, "lifetime_ps": 5.6, "percent_of_heat": 4.0}, {"branch": 2, "at": "q = (0, 0, 1/3)", "equivalent_wavevectors": 2, "frequency_cm-1": 10, "speed_km_per_s": 1.7, "lifetime_ps": 31, "percent_of_heat": 2.6}, {"branch": 2, "at": "q = (0, 1/3, 1/3)", "equivalent_wavevectors": 4, "frequency_cm-1": 28, "speed_km_per_s": 2.9, "lifetime_ps": 2.9, "percent_of_heat": 2.5}, {"branch": 2, "at": "q = (1/5, 0, 1/3)", "equivalent_wavevectors": 4, "frequency_cm-1": 27, "speed_km_per_s": 2.2, "lifetime_ps": 3.7, "percent_of_heat": 1.8}, {"branch": 1, "at": "q = (1/5, 1/3, 1/3)", "equivalent_wavevectors": 8, "frequency_cm-1": 29, "speed_km_per_s": 1.9, "lifetime_ps": 2.6, "percent_of_heat": 1.7}, {"branch": 2, "at": "q = (1/5, 0, 0)", "equivalent_wavevectors": 2, "frequency_cm-1": 25, "speed_km_per_s": 2.3, "lifetime_ps": 4.8, "percent_of_heat": 1.6}, {"branch": 1, "at": "q = (0, 0, 1/3)", "equivalent_wavevectors": 2, "frequency_cm-1": 9, "speed_km_per_s": 1.6, "lifetime_ps": 19, "percent_of_heat": 1.4}], "heat_capacity_weighted_anharmonic_linewidth_percent_of_frequency": 5.9, "cubic_forces_at_classical_thermal_displacements_percent_of_harmonic": 14, "four_phonon_percent_of_heat_carrying_phonons_scattering": 20, "tunnelling_percent_of_conductivity": 48}, "structure": {"cell": {"a": 7.016, "b": 12.304, "c": 19.767}, "sites": [["K", "16f", 0.0324, 0.0788, 0.1556], ["Sm", "8d", 0.25, 0.325, 0], ["Mo", "8e", 0, 0.25, 0.3328], ["P", "8d", 0.25, 0.0705, 0], ["O", "16f", 0.0541, 0.1363, 0.7829], ["O", "16f", 0.0796, 0.1494, 0.0091], ["O", "16f", 0.2052, 0.2211, 0.3835], ["O", "16f", 0.2284, 0.0036, 0.5618]], "relaxed_in": "r²SCAN", "starting_structure": "a measured one from the Crystallography Open Database"}, "ground_state": {"method": "r²SCAN", "program": "our DFT code", "energy_above_hull_meV_per_atom": 0, "magnetic_order_without_4f_moments": "none"}, "notes_on_the_results": {"notes": ["The isotopes' scattering is by Tamura's formula, with each atom's density of modes from our own sum over 6,410 wavevectors, in place of phono3py's widths.", "The four-phonon rates are our own sum of the golden rule. Beside the quartic constants, their amplitude has the cubic ones in second order, which cancel much of the quartic term where stiff bonds swing.", "Resonances, which the three-phonon rates already count, are subtracted from the four-phonon ones, and a rate that then falls below zero is set to zero.", "The conductivity may not be converged, since the mesh of phonons has only 90 wavevectors.", "The conductivity would be 17% higher without four-phonon scattering, and unchanged in the relaxation-time approximation.", "Our own correction for the longest sound waves, which phono3py's mesh samples poorly, gives 4% of the conductivity.", "The grains' walls are taken to scatter every phonon. The conductivity in grains includes 0.35 W/(m K) of tunnelling, which was calculated again with the walls' scattering added to the modes' widths. The values by axis within one grain include tunnelling.", "Tunnelling isn't calculated again for the mean values without four-phonon scattering and with one isotope of each element, but is held at 0.35 W/(m K).", "By the fitted force constants, the lowest optical mode at Γ is 44 cm⁻¹, with 38% of its kinetic energy on Mo, 37% on O (19% on O1 and 11% on O3) and 17% on Sm; and the lowest mode of the waves that double the cell, at the zone-boundary point q = (0, 0, 1), is 20 cm⁻¹, moving the atoms mostly along a, with 35% of its kinetic energy on Sm, 25% on O, 17% on K and 15% on Mo. Under 40 cm⁻¹ the fit can be off by tens of cm⁻¹, and can hide a weak instability. A mode can be low because its atoms are heavy, so these shares needn't show which atom is held most loosely.", "At 300 K its phonons are strongly damped. Heat then also shifts their frequencies, which is left out, and can change the value by a third or more.", "In its harmonic spectrum, by frozen waves, a mode at Γ or on the zone's boundary is too soft, beside the calculation's noise, to be sure of its frequency or that it's real."]}, "run_times": {"this_property": ["Drawing of randomly displaced supercells: 4 s on 4 vCPUs (Intel Xeon).", "Our DFT code, r²SCAN single point, 40 runs: from 8 s (156 atoms, 1 k-point) to 2.3 min (260 atoms, 4 k-points) on 16 vCPUs, summing to 28 min.", "Our DFT code, r²SCAN DFPT permittivity and Born charges with their ground state (52 atoms, 16 k-points): 6.3 min on 16 vCPUs (AMD EPYC).", "phono3py and our own script, phonon Boltzmann transport with three-phonon scattering and randomly sampled four-phonon processes, after a fit of force constants to given forces (52 atoms, 90 three-phonon q-points): 23 min on 16 vCPUs (Intel Xeon).", "Together these used 15 vCPU-hours."]}}